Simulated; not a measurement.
{"formula": "Zr3TiAu4", "space_group": "P4mm", "property": "electric field gradients and quadrupole couplings", "method": {"name": "r²SCAN", "program": "dft", "known_error": "These runs use's own PAW data, which differ from the ground state's."}, "notes": ["The gradients are for atoms at rest. Vzz is the tensor's principal value of largest size. A coupling is the size of eQVzz/h, for the isotope's tabulated quadrupole moment Q (Stone, IAEA, INDC(NDS)-0833, 2021). A site's number counts its element's sites in the structure's order.", "Spin–orbit coupling is left out, which can move the gradients at and beside Au. In our tests it moved some heavy elements' by next to nothing, and Bi's in Bi₂Se₃ by over half."], "caution": "Some of these results are doubtful; see the notes after them.", "structure": {"cell": {"a": 4.945, "c": 6.279}, "sites": [["Zr", "1a", 0, 0, 0], ["Zr", "2c", 0.5, 0, 0.2995], ["Ti", "1b", 0.5, 0.5, 0.0059], ["Au", "1a", 0, 0, 0.5252], ["Au", "1b", 0.5, 0.5, 0.5332], ["Au", "2c", 0.5, 0, 0.7877]], "relaxed_in": "r²SCAN", "starting_structure": "a calculated one from the Open Quantum Materials Database"}, "values": {"sites": {"Zr1": {"Vzz_1e21_V_per_m2": 4.76, "asymmetry": 0.0, "isotope": "91Zr", "quadrupole_coupling_size_MHz": 20.2, "highest_NQR_line_MHz": 6.07}, "Zr2": {"Vzz_1e21_V_per_m2": 4.43, "asymmetry": 0.29, "isotope": "91Zr", "quadrupole_coupling_size_MHz": 18.9, "highest_NQR_line_MHz": 5.57}, "Ti": {"Vzz_1e21_V_per_m2": 2.17, "asymmetry": 0.0, "isotope": "49Ti", "quadrupole_coupling_size_MHz": 13.0, "highest_NQR_line_MHz": 2.78}, "Au1": {"Vzz_1e21_V_per_m2": -17.8, "asymmetry": 0.0, "Vzz_axis": "along c (towards a neighbouring Zr)", "isotope": "197Au", "quadrupole_coupling_size_MHz": 236, "highest_NQR_line_MHz": 118}, "Au2": {"Vzz_1e21_V_per_m2": -16.6, "asymmetry": 0.0, "Vzz_axis": "along c (towards a neighbouring Ti)", "isotope": "197Au", "quadrupole_coupling_size_MHz": 220, "highest_NQR_line_MHz": 110}, "Au3": {"Vzz_1e21_V_per_m2": -17.4, "asymmetry": 0.48, "Vzz_axis": "along c (towards a neighbouring Zr)", "isotope": "197Au", "quadrupole_coupling_size_MHz": 231, "highest_NQR_line_MHz": 120}}}, "ground_state": {"method": "r²SCAN", "program": "dft", "energy_above_hull_meV_per_atom": 41, "magnetic_order": "none"}, "notes_on_the_results": {"notes": ["By Löwdin's projections in the DFT code, Au1's d orbitals hold 9.56 electrons, and dxy + dx²−y² − (dxz + dyz)/2 − dz² is +0.03, with z along the axis of Vzz; Au2's d orbitals hold 9.58 electrons, and dxy + dx²−y² − (dxz + dyz)/2 − dz² is +0.02, with z along the axis of Vzz; Au3's d orbitals hold 9.58 electrons, and dxy + dx²−y² − (dxz + dyz)/2 − dz² is +0.03, with z along the axis of Vzz. These counts move charge from anions to cations, so they compare only between sites with like neighbours, and to about 0.03 electron. A positive imbalance makes Vzz more positive, but uneven p orbitals, which aren't counted, often outweigh it.", "The gradient at Au1, Au2 and Au3 is less sure than the known error says. Those of linear gold(I) were 11 to 38% too small, and those of square-planar gold(III) up to 1.9 mm/s off, most of all where the measured one is near zero.", "At Zr1, Zr2 and Ti, a coarser mesh of k-points may change the gradient by up to a quarter, or by 0.04 × 10²¹ V/m² where it is small."]}, "run_times": {"this_property": ["r²SCAN single point with electric field gradients (8 atoms, 2,592 k-points): 2.8 min on 4 vCPUs (Intel Xeon).", "r²SCAN single point with electric field gradients on a coarser k-mesh as a check (8 atoms, 1,134 k-points): 50 s on 4 vCPUs (Intel Xeon).", "r²SCAN single point (8 atoms, 588 k-points): 61 s on 4 vCPUs (Intel Xeon).", "Together these used 19 vCPU-minutes."]}}